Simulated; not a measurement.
{"formula": "PrCu2Sn2", "space_group": "P4/nmm", "property": "Mössbauer parameters", "of": {"nucleus": "119Sn"}, "method": {"name": "r²SCAN", "program": "our DFT code", "known_error": "In our tests its isomer shifts missed 27 measured ones by 0.12 mm/s on average, and its splittings were typically a quarter off, and too large for tin(II)."}, "notes": ["The parameters are for atoms at rest. Velocities are for the γ ray of 23.87 keV. The splitting has the sign of eQVzz, for the excited level's tabulated quadrupole moment Q of −132 mb (Stone, IAEA, INDC(NDS)-0833, 2021). A site's number counts its element's sites in the structure's order.", "The isomer shift is against CaSnO₃ or SnO₂, from the density at the nucleus by a straight line that is fitted to the measured shifts of 27 sites. How well it ranks similar crystals hasn't been tested. Any hyperfine field from the 4f moments of Pr is left out.", "Spin–orbit coupling is left out, which can move the gradients at and beside Sn. In our tests it moved some heavy elements' by next to nothing, and Bi's in Bi₂Se₃ by over half.", "The remaining notes are on the crystal's structure and ground state.", "Pr is calculated as trivalent, with its 4f electrons held in the core, so their moment and levels are left out. Its PAW file is pslibrary's, regenerated with an added f projector that was set by agreement with VASP.", "The ground state's values with spin–orbit coupling are our DFT code's without it, plus the changes that VASP finds in r²SCAN, since our DFT code can't add it with our PAW files that hold 4f electrons in the core."], "caution": "The crystal's structure or ground state is in some doubt; see the notes after the results.", "structure": {"origin_choice": 2, "cell": {"a": 4.466, "c": 10.568}, "sites": [["Pr", "2c", 0.25, 0.25, 0.2384], ["Cu", "2a", 0.75, 0.25, 0], ["Cu", "2c", 0.25, 0.25, 0.6348], ["Sn", "2b", 0.75, 0.25, 0.5], ["Sn", "2c", 0.25, 0.25, 0.8744]], "relaxed_in": "r²SCAN", "starting_structure": "a calculated one from the Materials Project"}, "values": {"sites": {"Sn1": {"isomer_shift_mm_per_s": 1.93, "quadrupole_splitting_mm_per_s": 1.38, "Vzz_1e21_V_per_m2": -16.7, "asymmetry": 0, "Vzz_axis": "along c"}, "Sn2": {"isomer_shift_mm_per_s": 1.67, "quadrupole_splitting_mm_per_s": -0.14, "Vzz_1e21_V_per_m2": 1.63, "asymmetry": 0, "Vzz_axis": "along c (towards a neighbouring Cu)"}}, "mean_isomer_shift_mm_per_s": 1.8}, "ground_state": {"method": "r²SCAN", "program": "our DFT code", "energy_above_hull_meV_per_atom": 0, "magnetic_order_without_4f_moments": "none"}, "notes_on_the_results": {"notes": ["At Sn2, a coarser mesh of k-points changes the quadrupole splitting by 0.02 mm/s.", "By Löwdin's projections, Sn1's valence shell holds 1.47 s and 2.99 p electrons, of which the p orbital along the axis of Vzz holds 1.18 electrons, and the two across it 0.91 each on average; Sn2's valence shell holds 1.44 s and 3.36 p electrons, of which the p orbital along the axis of Vzz holds 1.11 electrons, and the two across it 1.12 each on average. These counts move charge from anions to cations, so they compare only between sites with like neighbours, and to about 0.03 electron. In our tests such counts followed large changes of a gradient, but not always those of about 10%. In a few test crystals an s electron was worth about +3.6 mm/s of shift, and a p electron −0.4.", "The remaining notes are on the crystal's structure and ground state.", "Learned potentials relaxed some other structures of this formula and put them higher, and DFT didn't calculate them, so one may still be lower."]}, "run_times": {"this_property": ["Our DFT code, r²SCAN single point with electric field gradients (10 atoms, 1,960 k-points): 23 s on 16 vCPUs (AMD EPYC).", "Our DFT code, r²SCAN single point with electric field gradients (10 atoms, 864 k-points): 45 s on 4 vCPUs (AMD EPYC).", "Our DFT code, r²SCAN single point (10 atoms, 432 k-points): 37 s on 4 vCPUs (AMD EPYC).", "Together these used 12 vCPU-minutes."]}}